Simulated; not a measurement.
{"formula": "Ba3InS4Cl", "space_group": "I4/mcm", "property": "relaxed structure and ground state", "method": {"name": "PBEsol", "program": "dft", "in_general": "The crystal is relaxed with density functional theory in a plane-wave PAW code, using PBEsol, a GGA functional, with spin. DFT starts from a learned potential's guess (PET-MAD or PET-OMat) where that lies near the starting structure, and from the starting structure too where the guess goes far. A few collinear magnetic orders are tried wherever a moment survives, and the relaxation keeps the starting symmetry unless such an order lowers it. All this is at 0 K, for perfectly ordered crystals, without zero-point energy, spin–orbit coupling, a Hubbard U or long-range dispersion forces."}, "structure": {"cell": {"a": 8.254, "c": 14.326}, "sites": [["Ba", "4a", 0, 0, 0.25], ["Ba", "8h", 0.1529, 0.6529, 0], ["In", "4b", 0, 0.5, 0.25], ["S", "16l", 0.1608, 0.6608, 0.3581], ["Cl", "4c", 0, 0, 0]], "relaxed_in": "PBEsol", "starting_structure": "a measured one from the Crystallography Open Database", "before_relaxation": {"space_group": "I4/mcm", "cell": {"a": 8.361, "c": 14.381}, "sites": [["Ba", "4a", 0, 0, 0.25], ["Ba", "8h", 0.1543, 0.6543, 0], ["In", "4b", 0, 0.5, 0.25], ["S", "16l", 0.1579, 0.6579, 0.3578], ["Cl", "4c", 0, 0, 0]]}}, "values": {"volume_Å3_per_atom": 27.11, "density_g_per_cm3": 4.7, "formation_energy_eV_per_atom": -1.848, "band_gap_eV": 2.71, "least_direct_gap_eV": 2.85, "magnetic_order": "none"}, "measured": ["Measured at an unlisted temperature: a = 8.361 Å and c = 14.381 Å (Pan et al., Journal of Solid State Chemistry, 2014; COD 1562238). The relaxed volume is 2.9% smaller. In the measured cell, the relaxed fractional coordinates put every atom within 0.04 Å of its measured place."], "notes_on_the_results": {"notes": ["Relaxed Ba₃InS₄Cl: space group I4/mcm, 18 atoms in the primitive cell, 27.11 Å³ per atom, 4.70 g/cm³", "Neighbours: Ba1 has 8 S at 3.46 Å and 2 Cl at 3.58 Å. Ba2 has 6 S (2 at 2.98 and 4 at 3.29 Å) and 2 Cl at 3.13 Å. In has 4 S at 2.43 Å [InS₄ tetrahedron, angles 101 to 114°]. S has 1 In at 2.43 Å and 5 Ba (1 at 2.98, 2 at 3.29 and 2 at 3.46 Å). Cl has 6 Ba (4 at 3.13 and 2 at 3.58 Å). The shortest Ba–Ba distance is 3.57 Å.", "Formation energy: −1.848 eV per atom, from bcc Ba (space group Im-3m), tetragonal In (space group I4/mmm), orthorhombic S₈ (space group Fddd) and Cl₂ molecules.", "Magnetism: no moments survive from a start with parallel spins.", "Band gap (PBEsol): 2.71 eV, indirect, from Γ to the zone-boundary point k = (0, 0, 1). The least direct gap is 2.85 eV, at the zone-boundary point k = (0, 0, 1). Here k is in the reciprocal axes of the conventional cell."]}, "run_times": {"this_calculation": ["PBEsol single point, 2 runs (18 atoms): 12 s (16 k-points, spin-polarised) and 13 s (75 k-points) on 4 vCPUs (AMD EPYC).", "PBEsol relaxation (18 atoms, 16 k-points, 5 steps): 12 s on 4 vCPUs (AMD EPYC).", "PBEsol single point with band energies, 3 runs (18 atoms, 3×3×3 k-mesh): from 8 s (bands at 6 k-points) to 29 s (bands at 38 k-points) on 4 vCPUs (AMD EPYC), summing to 55 s.", "Together these used 6.1 vCPU-minutes."]}}